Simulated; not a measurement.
{"formula": "Tl2OsO2F4", "space_group": "C2/m", "property": "Mössbauer parameters", "of": {"nucleus": "189Os"}, "method": {"name": "r²SCAN", "program": "dft", "known_error": "These runs use's own PAW data, which differ from the ground state's."}, "notes": ["The parameters are for atoms at rest. Velocities are for the γ ray of 36.2 keV. The coupling is eQVzz, for the ground level's tabulated quadrupole moment Q of +860 mb (Stone, IAEA, INDC(NDS)-0833, 2021).", "The isomer shift is against a source of ¹⁸⁹Ir, from the density at the nucleus by a straight line that is fitted to the measured shifts of 5 sites. So few sites, none of them in an alloy, make the known error itself unsure, and three of them are complex ions, which we calculated in salts of our own choice. We haven't compared this nucleus's calculated couplings with measured ones.", "Spin–orbit coupling is left out, which can move the gradients at and beside Tl and Os. In our tests it moved some heavy elements' by next to nothing, and Bi's in Bi₂Se₃ by over half.", "The remaining notes are on the crystal's structure and ground state.", "The gap in r²SCAN is typically 20 to 30% too narrow, by our tests."], "values": {"sites": {"Os": {"isomer_shift_mm_per_s": -0.19, "quadrupole_coupling_mm_per_s": -33.77, "Vzz_1e21_V_per_m2": -47.4, "asymmetry": 0.02, "Vzz_axis": "towards a neighbouring O"}}}, "structure": {"cell": {"a": 10.118, "b": 6.089, "c": 4.769, "beta": 91.31}, "sites": [["Tl", "4i", 0.3358, 0, 0.6959], ["Os", "2a", 0, 0, 0], ["O", "4i", 0.1348, 0, 0.2327], ["F", "8j", 0.0841, 0.2411, 0.789]], "relaxed_in": "r²SCAN", "starting_structure": "a calculated one from the Alexandria database"}, "ground_state": {"method": "r²SCAN", "program": "dft", "energy_above_hull_meV_per_atom": 18, "magnetic_order": "none"}, "notes_on_the_results": {"notes": ["By Löwdin's projections in the DFT code, Os's d orbitals hold 5.58 electrons, and dxy + dx²−y² − (dxz + dyz)/2 − dz² is +0.79, with z along the axis of Vzz. These counts move charge from anions to cations, so they compare only between sites with like neighbours, and to about 0.03 electron. A positive imbalance makes Vzz more positive, but uneven p orbitals, which aren't counted, often outweigh it."]}, "run_times": {"this_property": ["r²SCAN single point with electric field gradients (9 atoms, 256 k-points): 13 s on 4 vCPUs (Intel Xeon).", "r²SCAN single point (9 atoms, 256 k-points): 20 s on 4 vCPUs (Intel Xeon).", "Together these used 2.2 vCPU-minutes."]}}